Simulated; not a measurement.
{"material": "VPt on InP(001)", "family": "metallic compounds on III–V and II–VI semiconductors", "design": {"semiconductor": "InP", "face": "(001)", "contact": "VPt"}, "name": "VPt on InP(001)", "semiconductor": "InP", "semiconductor_face": "(001)", "contact": "VPt", "contact_structure": "relaxed from COD 1538690", "contact_space_group": "P4/mmm", "spin": "none, so any magnetic order is left out", "terminating_element": null, "segregated_element": null, "method": "Periodic cells of alternating semiconductor and contact, each with two interfaces and its own orientation of the contact, which takes the strain. The learned potential PET-MAD chose each cell's endings and arrangement. Our DFT code then relaxed all but the semiconductor's middle in r²SCAN (PAW, 480 eV). A barrier joins r²SCAN's Fermi level to the bulk's HSE06 band edges through the electrostatic potential in that middle, with spin–orbit coupling in the valence edge. It and the interface energy are means of the cell's two interfaces. The interface energy is against the bulk semiconductor and the strained contact, whose strain energy is the learned potential's, at the chemical potentials given, which are in the middle of any range that is left free, and against the pure element for any added atoms. That with no reservoir has each cell at the potentials that favour it least, of those that the two crystals allow. A relaxation has settled once its forces are under 0.12 eV/Å and the next step promises under 0.03 eV, or once they are under 0.35 eV/Å and two steps have gained under 0.03 eV.", "check_against_measurements": {"summary": "This method failed its comparison with measurements on such contacts. Against 47 published barriers of cleanly laid contacts on III–V crystals, nearly all pure metals and two on an antimony-covered face, it was 0.30 eV off (root mean square), and 0.19 eV too low on average. The difference between two contacts on one crystal was 0.22 eV off, which is worse than the 0.17 eV of predicting none, though the difference between two semiconductors under one metal did beat that. These compounds, the ordered alloys and interface energies are unchecked. So these values are this method's, and aren't known to be a real contact's.", "properties": {}}, "notes": ["every interface is clean and at 0 K; the search lets the outer 3 to 4 Å of each crystal mix, which for a reactive metal can take up most or all of the contact, as that may be only 11 Å thick", "the search is short and can miss the lowest arrangement, and the barriers have no image lowering or band bending", "the k-mesh is shifted to leave out the zone's centre, so states at a band's very edge aren't sampled; a negative barrier means that the Fermi level lies in the band, and its size is rough", "VASP supplied the band edges' small steps from the k-mesh to the true extrema, and the spin–orbit shift"], "caution": "Some of these results are doubtful; see the notes after them.", "electron_barrier_eV": 0.44, "hole_barrier_eV": 0.89, "hse06_band_gap_eV": 1.34, "interface_energy_J_per_m2": 0.63, "interface_energy_with_no_reservoir_J_per_m2": 1.24, "values_are": "means over the cells", "cells_without_a_result": 0, "barrier_standard_error_eV": 0.08, "barrier_standard_error_is": "from the 0.14 eV by which such a contact's cells usually scatter", "chemical_potentials_against_the_elements_eV": {"In": -0.38, "P": -0.38, "V": -0.62, "Pt": -0.62}, "cells": [{"contact_face": "(001)", "contact_strains_percent": [-1.7, -1.7], "area_angstrom2": 69.7, "formula": "In32P35Pt36V30", "electron_barrier_eV": 0.45, "hole_barrier_eV": 0.88, "interface_energy_J_per_m2": 0.7, "rough_electron_barriers_at_the_semiconductors_upper_and_lower_faces_from_the_field_in_its_middle_eV": [0.31, 0.6], "k_mesh": [4, 4, 1], "largest_force_eV_per_angstrom": 0.082, "relaxation_settled": true, "thickest_mixed_layer_angstrom": 0.3, "contact_atoms": 66, "contact_atoms_over_3.6_angstrom_from_the_semiconductors": 31, "structure_from_the_learned_potential": {"lattice_angstrom": [[8.349, 0.0, 0.0], [0.0, 8.349, 0.0], [-1.079, -0.411, 37.569]], "species": ["V", "V", "V", "V", "V", "V", "V", "V", "V", "V", "P", "P", "Pt", "Pt", "Pt", "Pt", "Pt", "Pt", "Pt", "Pt", "P", "In", "In", "In", "In", "P", "P", "P", "P", "In", "In", "In", "In", "P", "P", "P", "P", "In", "In", "In", "In", "P", "P", "P", "P", "In", "In", "In", "In", "P", "P", "P", "P", "In", "In", "In", "In", "P", "P", "P", "P", "In", "In", "In", "In", "P", "P", "P", "P", "In", "In", "In", "In", "P", "P", "P", "P", "In", "In", "In", "In", "P", "P", "Pt", "Pt", "Pt", "Pt", "Pt", "Pt", "Pt", "Pt", "P", "P", "V", "V", "V", "V", "V", "V", "V", "V", "V", "V", "Pt", "Pt", "Pt", "Pt", "Pt", "Pt", "Pt", "Pt", "Pt", "Pt", "V", "V", "V", "V", "V", "V", "V", "V", "V", "V", "Pt", "Pt", "Pt", "Pt", "Pt", "Pt", "Pt", "Pt", "Pt", "Pt"], "cartesian_positions_angstrom": [[4.838, 1.675, -14.834], [3.201, 6.649, -14.814], [1.503, 3.294, -14.793], [6.498, 5.013, -14.786], [2.326, 0.834, -14.783], [0.642, 5.832, -14.78], [7.365, 2.496, -14.772], [5.68, 7.469, -14.764], [8.177, 8.334, -14.701], [4.015, 4.174, -14.687], [4.012, 8.351, -13.057], [8.173, 4.159, -12.983], [2.205, 4.893, -12.866], [5.788, 3.441, -12.83], [1.632, 7.553, -12.817], [6.384, 0.768, -12.815], [3.298, 2.332, -12.782], [7.396, 6.482, -12.705], [0.607, 1.844, -12.677], [4.663, 6.037, -12.639], [8.193, 8.321, -11.433], [2.657, 6.277, -10.465], [5.781, 2.056, -10.405], [2.224, 2.148, -10.354], [5.965, 6.193, -10.304], [2.176, 8.341, -8.907], [2.104, 4.249, -8.891], [6.268, 4.1, -8.862], [6.164, 8.339, -8.847], [4.173, 4.167, -7.38], [4.15, 8.352, -7.301], [0.019, 4.178, -7.386], [0.008, 8.343, -7.49], [4.174, 6.24, -5.882], [4.172, 2.104, -5.875], [-0.003, 6.283, -5.928], [0.011, 2.063, -5.934], [6.262, 2.087, -4.428], [6.262, 6.262, -4.428], [2.087, 2.087, -4.428], [2.087, 6.262, -4.428], [6.262, 4.174, -2.952], [6.262, 0.0, -2.952], [2.087, 4.174, -2.952], [2.087, 0.0, -2.952], [0.0, 8.349, -1.476], [0.0, 4.174, -1.476], [4.174, 8.349, -1.476], [4.174, 4.174, -1.476], [0.0, 2.087, 0.0], [0.0, 6.262, 0.0], [4.174, 2.087, 0.0], [4.174, 6.262, 0.0], [2.087, 6.262, 1.476], [2.087, 2.087, 1.476], [6.262, 6.262, 1.476], [6.262, 2.087, 1.476], [2.087, 0.0, 2.952], [2.087, 4.174, 2.952], [6.262, 0.0, 2.952], [6.262, 4.174, 2.952], [4.174, 4.174, 4.428], [4.174, 8.349, 4.428], [0.0, 4.174, 4.428], [0.0, 0.0, 4.428], [4.142, 6.259, 5.908], [4.21, 2.088, 5.91], [0.035, 6.263, 5.91], [-0.032, 2.084, 5.908], [6.264, 2.088, 7.459], [6.262, 6.262, 7.317], [2.088, 2.088, 7.317], [2.089, 6.263, 7.459], [6.255, 8.279, 8.868], [2.081, 4.104, 8.868], [6.268, 4.246, 8.87], [2.094, 0.071, 8.869], [4.172, 4.174, 10.406], [8.347, 8.349, 10.406], [8.349, 4.179, 10.448], [4.175, 0.004, 10.448], [2.098, 6.26, 11.532], [6.272, 2.085, 11.532], [4.413, 2.827, 12.832], [0.238, 7.001, 12.832], [3.951, 5.516, 12.85], [8.125, 1.341, 12.851], [5.517, 0.278, 12.933], [1.343, 4.452, 12.933], [7.019, 3.894, 12.934], [2.844, 8.069, 12.934], [2.096, 2.084, 13.191], [6.27, 6.259, 13.192], [2.093, 6.258, 14.837], [6.267, 2.084, 14.837], [2.935, 3.767, 14.928], [7.109, 7.942, 14.927], [5.43, 4.572, 14.931], [1.256, 0.397, 14.932], [3.777, 1.27, 14.944], [7.952, 5.444, 14.944], [4.585, 7.074, 14.946], [0.411, 2.899, 14.945], [7.934, 1.248, 16.88], [5.435, 0.419, 16.874], [2.932, 7.924, 16.875], [0.431, 7.095, 16.881], [7.106, 3.75, 16.873], [4.606, 2.921, 16.881], [2.096, 2.084, 16.897], [6.271, 6.258, 16.895], [3.759, 5.422, 16.881], [1.26, 4.593, 16.873], [6.264, 2.08, 18.857], [3.772, 1.245, 18.855], [1.255, 0.412, 18.858], [7.106, 7.924, 18.86], [5.434, 4.588, 18.854], [2.929, 3.751, 18.86], [0.42, 2.919, 18.855], [4.598, 7.095, 18.856], [2.084, 6.252, 18.854], [7.944, 5.417, 18.86], [7.939, 1.24, 20.836], [5.44, 0.412, 20.844], [2.93, 7.926, 20.812], [0.42, 7.089, 20.848], [7.104, 3.752, 20.815], [4.596, 2.917, 20.843], [2.092, 2.087, 20.825], [6.268, 6.263, 20.836], [3.768, 5.418, 20.823], [1.263, 4.587, 20.85]]}, "structure_relaxed_in_r2scan": {"lattice_angstrom": [[8.349, 0.0, 0.0], [0.0, 8.349, 0.0], [-1.088, -0.412, 37.579]], "species": ["V", "V", "V", "V", "V", "V", "V", "V", "V", "V", "P", "P", "Pt", "Pt", "Pt", "Pt", "Pt", "Pt", "Pt", "Pt", "P", "In", "In", "In", "In", "P", "P", "P", "P", "In", "In", "In", "In", "P", "P", "P", "P", "In", "In", "In", "In", "P", "P", "P", "P", "In", "In", "In", "In", "P", "P", "P", "P", "In", "In", "In", "In", "P", "P", "P", "P", "In", "In", "In", "In", "P", "P", "P", "P", "In", "In", "In", "In", "P", "P", "P", "P", "In", "In", "In", "In", "P", "P", "Pt", "Pt", "Pt", "Pt", "Pt", "Pt", "Pt", "Pt", "P", "P", "V", "V", "V", "V", "V", "V", "V", "V", "V", "V", "Pt", "Pt", "Pt", "Pt", "Pt", "Pt", "Pt", "Pt", "Pt", "Pt", "V", "V", "V", "V", "V", "V", "V", "V", "V", "V", "Pt", "Pt", "Pt", "Pt", "Pt", "Pt", "Pt", "Pt", "Pt", "Pt"], "cartesian_positions_angstrom": [[4.839, 1.674, -14.829], [3.215, 6.659, -14.826], [1.527, 3.32, -14.798], [6.512, 5.005, -14.783], [2.333, 0.852, -14.789], [0.684, 5.846, -14.796], [7.352, 2.49, -14.794], [5.706, 7.471, -14.776], [8.194, 8.344, -14.766], [4.026, 4.176, -14.74], [4.024, 8.355, -13.073], [8.189, 4.167, -13.01], [2.254, 4.961, -12.914], [5.78, 3.373, -12.888], [1.614, 7.586, -12.847], [6.438, 0.747, -12.848], [3.254, 2.397, -12.831], [7.44, 6.526, -12.744], [0.605, 1.808, -12.74], [4.772, 5.951, -12.76], [8.219, 8.334, -11.386], [2.622, 6.237, -10.481], [5.775, 2.1, -10.422], [2.245, 2.135, -10.348], [5.963, 6.212, -10.327], [2.156, 8.315, -8.912], [2.08, 4.23, -8.872], [6.267, 4.129, -8.856], [6.164, 8.363, -8.868], [4.166, 4.169, -7.381], [4.148, 8.352, -7.312], [0.006, 4.177, -7.371], [-0.003, 8.341, -7.473], [4.172, 6.243, -5.884], [4.171, 2.103, -5.879], [-0.006, 6.283, -5.92], [0.008, 2.062, -5.928], [6.262, 2.087, -4.428], [6.262, 6.262, -4.428], [2.087, 2.087, -4.428], [2.087, 6.262, -4.428], [6.262, 4.174, -2.952], [6.262, 0.0, -2.952], [2.087, 4.174, -2.952], [2.087, 0.0, -2.952], [0.0, 8.349, -1.476], [0.0, 4.174, -1.476], [4.174, 8.349, -1.476], [4.174, 4.174, -1.476], [0.0, 2.087, 0.0], [0.0, 6.262, 0.0], [4.174, 2.087, 0.0], [4.174, 6.262, 0.0], [2.087, 6.262, 1.476], [2.087, 2.087, 1.476], [6.262, 6.262, 1.476], [6.262, 2.087, 1.476], [2.087, 0.0, 2.952], [2.087, 4.174, 2.952], [6.262, 0.0, 2.952], [6.262, 4.174, 2.952], [4.174, 4.174, 4.428], [4.174, 8.349, 4.428], [0.0, 4.174, 4.428], [0.0, 0.0, 4.428], [4.146, 6.261, 5.909], [4.2, 2.088, 5.91], [0.026, 6.263, 5.91], [-0.029, 2.087, 5.909], [6.26, 2.088, 7.44], [6.26, 6.262, 7.332], [2.084, 2.089, 7.332], [2.087, 6.263, 7.44], [6.253, 8.292, 8.888], [2.078, 4.119, 8.888], [6.268, 4.232, 8.886], [2.094, 0.06, 8.885], [4.175, 4.168, 10.432], [8.35, 8.345, 10.431], [8.347, 4.176, 10.462], [4.173, 0.002, 10.461], [2.103, 6.26, 11.447], [6.273, 2.085, 11.448], [4.468, 2.828, 12.888], [0.291, 7.002, 12.882], [3.901, 5.502, 12.893], [8.077, 1.33, 12.89], [5.528, 0.306, 12.953], [1.352, 4.48, 12.952], [7.022, 3.855, 12.95], [2.847, 8.028, 12.949], [2.099, 2.08, 13.188], [6.273, 6.251, 13.19], [2.1, 6.256, 14.896], [6.273, 2.08, 14.897], [2.925, 3.774, 14.936], [7.102, 7.948, 14.933], [5.45, 4.563, 14.932], [1.274, 0.389, 14.93], [3.787, 1.26, 14.937], [7.963, 5.437, 14.938], [4.583, 7.078, 14.936], [0.408, 2.903, 14.938], [7.94, 1.245, 16.891], [5.437, 0.416, 16.892], [2.937, 7.922, 16.89], [0.433, 7.093, 16.893], [7.111, 3.749, 16.89], [4.608, 2.919, 16.892], [2.1, 2.082, 16.916], [6.274, 6.257, 16.92], [3.767, 5.418, 16.887], [1.263, 4.59, 16.893], [6.27, 2.079, 18.858], [3.771, 1.244, 18.857], [1.26, 0.415, 18.861], [7.113, 7.926, 18.862], [5.437, 4.586, 18.855], [2.935, 3.755, 18.858], [0.425, 2.922, 18.856], [4.604, 7.093, 18.862], [2.098, 6.258, 18.855], [7.946, 5.421, 18.862], [7.939, 1.248, 20.829], [5.442, 0.413, 20.831], [2.934, 7.928, 20.805], [0.424, 7.094, 20.83], [7.107, 3.753, 20.806], [4.6, 2.916, 20.822], [2.094, 2.09, 20.824], [6.274, 6.259, 20.837], [3.772, 5.417, 20.823], [1.266, 4.591, 20.823]]}}, {"contact_face": "(001)", "contact_strains_percent": [3.7, 3.7], "area_angstrom2": 69.7, "formula": "In35P29Pt36V27", "electron_barrier_eV": 0.33, "hole_barrier_eV": 1.01, "interface_energy_J_per_m2": 0.56, "rough_electron_barriers_at_the_semiconductors_upper_and_lower_faces_from_the_field_in_its_middle_eV": [0.26, 0.4], "k_mesh": [4, 4, 1], "largest_force_eV_per_angstrom": 0.114, "relaxation_settled": true, "thickest_mixed_layer_angstrom": 0.0, "contact_atoms": 63, "contact_atoms_over_3.6_angstrom_from_the_semiconductors": 44, "structure_from_the_learned_potential": {"lattice_angstrom": [[8.349, 0.0, 0.0], [0.0, 8.349, 0.0], [4.07, -3.707, 36.678]], "species": ["V", "V", "V", "V", "V", "V", "V", "V", "V", "Pt", "Pt", "Pt", "Pt", "Pt", "Pt", "Pt", "Pt", "Pt", "P", "In", "In", "In", "In", "In", "P", "P", "P", "P", "In", "In", "In", "In", "P", "P", "P", "P", "In", "In", "In", "In", "P", "P", "P", "P", "In", "In", "In", "In", "P", "P", "P", "P", "In", "In", "In", "In", "P", "P", "P", "P", "In", "In", "In", "In", "P", "P", "P", "P", "In", "In", "In", "In", "P", "P", "P", "P", "In", "In", "In", "In", "In", "In", "Pt", "Pt", "Pt", "Pt", "Pt", "Pt", "Pt", "Pt", "Pt", "V", "V", "V", "V", "V", "V", "V", "V", "V", "Pt", "Pt", "Pt", "Pt", "Pt", "Pt", "Pt", "Pt", "Pt", "V", "V", "V", "V", "V", "V", "V", "V", "V", "Pt", "Pt", "Pt", "Pt", "Pt", "Pt", "Pt", "Pt", "Pt"], "cartesian_positions_angstrom": [[8.339, 7.321, -14.573], [5.551, 1.743, -14.575], [3.002, 1.718, -14.574], [8.314, 4.74, -14.551], [8.302, 1.668, -14.521], [2.999, 4.71, -14.544], [5.54, 4.685, -14.541], [2.946, 7.324, -14.529], [5.577, 7.325, -14.522], [1.462, 3.176, -13.007], [6.978, 3.175, -12.87], [1.448, 0.431, -12.79], [6.995, 0.423, -12.704], [4.231, 0.425, -12.705], [4.223, 3.184, -12.746], [1.445, 5.978, -12.73], [7.012, 5.98, -12.643], [4.228, 5.986, -12.568], [0.078, 7.445, -11.368], [0.089, 4.235, -10.856], [2.631, 1.977, -10.648], [5.789, 1.985, -10.587], [2.714, 6.29, -10.284], [5.704, 6.267, -10.253], [2.07, 4.087, -8.964], [6.278, 4.085, -8.93], [2.193, 0.052, -8.901], [6.184, 0.036, -8.88], [4.19, 4.162, -7.376], [4.181, 8.386, -7.323], [0.004, 4.147, -7.336], [0.016, 8.351, -7.524], [4.172, 6.259, -5.906], [4.172, 2.11, -5.865], [0.004, 6.291, -5.945], [0.004, 2.033, -5.914], [6.262, 2.087, -4.428], [6.262, 6.262, -4.428], [2.087, 2.087, -4.428], [2.087, 6.262, -4.428], [6.262, 4.174, -2.952], [6.262, 0.0, -2.952], [2.087, 4.174, -2.952], [2.087, 0.0, -2.952], [0.0, 8.349, -1.476], [0.0, 4.174, -1.476], [4.174, 8.349, -1.476], [4.174, 4.174, -1.476], [0.0, 2.087, 0.0], [0.0, 6.262, 0.0], [4.174, 2.087, 0.0], [4.174, 6.262, 0.0], [2.087, 6.262, 1.476], [2.087, 2.087, 1.476], [6.262, 6.262, 1.476], [6.262, 2.087, 1.476], [2.087, 0.0, 2.952], [2.087, 4.174, 2.952], [6.262, 0.0, 2.952], [6.262, 4.174, 2.952], [4.174, 4.174, 4.428], [4.174, 8.349, 4.428], [0.0, 4.174, 4.428], [0.0, 0.0, 4.428], [4.169, 6.27, 5.904], [4.168, 2.074, 5.889], [0.012, 6.269, 5.936], [0.002, 2.079, 5.922], [6.24, 2.126, 7.368], [6.248, 6.281, 7.383], [2.104, 2.126, 7.384], [2.108, 6.284, 7.415], [6.174, 4.18, 8.903], [2.151, 4.176, 8.931], [6.161, 8.374, 8.971], [2.131, 8.381, 9.006], [8.332, 3.736, 10.298], [8.304, 0.814, 10.344], [4.151, 3.83, 10.65], [4.13, 0.643, 10.76], [6.656, 6.484, 10.874], [1.656, 6.521, 10.962], [8.294, 2.278, 12.627], [5.505, 2.268, 12.716], [8.298, 5.039, 12.706], [2.734, 2.265, 12.827], [8.295, 7.861, 12.844], [5.511, 5.023, 12.8], [2.753, 5.018, 12.884], [5.505, 7.843, 12.964], [2.75, 7.845, 13.104], [6.955, 3.627, 14.586], [1.191, 1.04, 14.589], [1.227, 3.629, 14.587], [6.962, 1.016, 14.591], [4.227, 1.067, 14.604], [4.197, 3.618, 14.618], [1.189, 6.32, 14.614], [6.98, 6.34, 14.622], [4.226, 6.29, 14.592], [2.737, 5.051, 16.449], [2.733, 2.273, 16.483], [2.735, 7.836, 16.343], [8.297, 5.047, 16.558], [8.298, 2.269, 16.604], [8.294, 7.838, 16.488], [5.524, 5.05, 16.506], [5.529, 2.272, 16.538], [5.521, 7.834, 16.43], [1.442, 3.712, 18.349], [1.442, 0.776, 18.337], [1.425, 6.486, 18.341], [6.812, 3.715, 18.393], [6.814, 0.778, 18.386], [6.83, 6.485, 18.389], [4.122, 3.696, 18.37], [4.123, 0.797, 18.36], [4.123, 6.482, 18.365], [2.73, 5.05, 20.249], [2.726, 2.268, 20.206], [2.736, 7.836, 20.301], [8.306, 5.041, 20.192], [8.303, 2.268, 20.135], [8.308, 7.84, 20.219], [5.514, 5.051, 20.3], [5.517, 2.27, 20.258], [5.514, 7.837, 20.372]]}, "structure_relaxed_in_r2scan": {"lattice_angstrom": [[8.349, 0.0, 0.0], [0.0, 8.349, 0.0], [4.17, -3.882, 36.752]], "species": ["V", "V", "V", "V", "V", "V", "V", "V", "V", "Pt", "Pt", "Pt", "Pt", "Pt", "Pt", "Pt", "Pt", "Pt", "P", "In", "In", "In", "In", "In", "P", "P", "P", "P", "In", "In", "In", "In", "P", "P", "P", "P", "In", "In", "In", "In", "P", "P", "P", "P", "In", "In", "In", "In", "P", "P", "P", "P", "In", "In", "In", "In", "P", "P", "P", "P", "In", "In", "In", "In", "P", "P", "P", "P", "In", "In", "In", "In", "P", "P", "P", "P", "In", "In", "In", "In", "In", "In", "Pt", "Pt", "Pt", "Pt", "Pt", "Pt", "Pt", "Pt", "Pt", "V", "V", "V", "V", "V", "V", "V", "V", "V", "Pt", "Pt", "Pt", "Pt", "Pt", "Pt", "Pt", "Pt", "Pt", "V", "V", "V", "V", "V", "V", "V", "V", "V", "Pt", "Pt", "Pt", "Pt", "Pt", "Pt", "Pt", "Pt", "Pt"], "cartesian_positions_angstrom": [[8.352, 7.341, -14.615], [5.492, 1.855, -14.623], [2.877, 1.847, -14.62], [8.346, 4.643, -14.599], [8.344, 1.833, -14.619], [2.864, 4.628, -14.546], [5.507, 4.623, -14.551], [2.842, 7.352, -14.544], [5.519, 7.349, -14.545], [1.423, 3.193, -12.92], [6.938, 3.193, -12.913], [1.414, 0.446, -12.868], [6.944, 0.444, -12.866], [4.181, 0.45, -12.848], [4.181, 3.196, -12.798], [1.401, 6.001, -12.762], [6.96, 6.002, -12.759], [4.182, 6.0, -12.706], [0.007, 7.526, -11.46], [0.009, 4.256, -10.87], [2.58, 1.99, -10.664], [5.782, 1.992, -10.659], [2.653, 6.247, -10.331], [5.709, 6.244, -10.328], [2.109, 4.077, -8.916], [6.24, 4.076, -8.915], [2.181, 0.033, -8.931], [6.173, 0.033, -8.926], [4.176, 4.172, -7.333], [4.175, 8.39, -7.356], [0.0, 4.154, -7.345], [0.003, 8.349, -7.539], [4.174, 6.279, -5.897], [4.174, 2.1, -5.865], [-0.0, 6.295, -5.947], [0.0, 2.033, -5.926], [6.262, 2.087, -4.428], [6.262, 6.262, -4.428], [2.087, 2.087, -4.428], [2.087, 6.262, -4.428], [6.262, 4.174, -2.952], [6.262, 0.0, -2.952], [2.087, 4.174, -2.952], [2.087, 0.0, -2.952], [0.0, 8.349, -1.476], [0.0, 4.174, -1.476], [4.174, 8.349, -1.476], [4.174, 4.174, -1.476], [0.0, 2.087, 0.0], [0.0, 6.262, 0.0], [4.174, 2.087, 0.0], [4.174, 6.262, 0.0], [2.087, 6.262, 1.476], [2.087, 2.087, 1.476], [6.262, 6.262, 1.476], [6.262, 2.087, 1.476], [2.087, 0.0, 2.952], [2.087, 4.174, 2.952], [6.262, 0.0, 2.952], [6.262, 4.174, 2.952], [4.174, 4.174, 4.428], [4.174, 8.349, 4.428], [0.0, 4.174, 4.428], [0.0, 0.0, 4.428], [4.175, 6.262, 5.921], [4.174, 2.087, 5.871], [0.002, 6.262, 5.951], [0.002, 2.087, 5.907], [6.241, 2.093, 7.357], [6.245, 6.264, 7.435], [2.109, 2.094, 7.359], [2.107, 6.265, 7.434], [6.185, 4.126, 8.953], [2.171, 4.127, 8.953], [6.184, 8.407, 8.954], [2.167, 8.407, 8.955], [8.354, 3.62, 10.377], [8.348, 0.606, 10.379], [4.179, 3.731, 10.75], [4.179, 0.481, 10.754], [6.671, 6.29, 10.961], [1.677, 6.297, 10.953], [8.351, 2.111, 12.749], [5.553, 2.11, 12.848], [8.35, 4.878, 12.836], [2.794, 2.111, 12.844], [8.351, 7.696, 12.837], [5.552, 4.878, 12.977], [2.799, 4.882, 12.963], [5.55, 7.693, 12.981], [2.799, 7.696, 12.975], [7.005, 3.436, 14.571], [1.352, 0.78, 14.583], [1.36, 3.45, 14.578], [6.999, 0.778, 14.583], [4.172, 0.795, 14.634], [4.159, 3.433, 14.63], [1.329, 6.284, 14.648], [7.032, 6.294, 14.644], [4.163, 6.286, 14.67], [2.783, 4.895, 16.529], [2.773, 2.113, 16.529], [2.786, 7.681, 16.538], [8.349, 4.888, 16.533], [8.349, 2.115, 16.536], [8.35, 7.687, 16.524], [5.567, 4.896, 16.519], [5.577, 2.115, 16.523], [5.565, 7.682, 16.536], [1.406, 3.518, 18.397], [1.397, 0.732, 18.39], [1.398, 6.266, 18.391], [6.936, 3.518, 18.396], [6.942, 0.728, 18.387], [6.941, 6.27, 18.39], [4.182, 3.513, 18.401], [4.186, 0.731, 18.39], [4.186, 6.266, 18.395], [2.776, 4.895, 20.282], [2.776, 2.112, 20.276], [2.779, 7.679, 20.253], [8.349, 4.889, 20.267], [8.349, 2.116, 20.263], [8.349, 7.695, 20.255], [5.575, 4.896, 20.281], [5.575, 2.112, 20.278], [5.572, 7.678, 20.266]]}}, {"contact_face": "(001)", "contact_strains_percent": [-3.6, -3.6], "area_angstrom2": 87.1, "formula": "In40P46Pt42V39", "electron_barrier_eV": 0.55, "hole_barrier_eV": 0.79, "interface_energy_J_per_m2": 0.61, "k_mesh": [4, 4, 1], "largest_force_eV_per_angstrom": 0.081, "relaxation_settled": true, "thickest_mixed_layer_angstrom": 1.9, "contact_atoms": 81, "contact_atoms_over_3.6_angstrom_from_the_semiconductors": 35, "structure_from_the_learned_potential": {"lattice_angstrom": [[4.174, 8.349, 0.0], [-8.349, 4.174, 0.0], [-0.402, 4.514, 37.555]], "species": ["V", "V", "V", "V", "V", "V", "V", "V", "V", "V", "V", "V", "V", "P", "P", "P", "P", "P", "Pt", "Pt", "Pt", "Pt", "P", "Pt", "Pt", "Pt", "In", "In", "In", "In", "In", "P", "P", "P", "P", "P", "In", "In", "In", "In", "In", "P", "P", "P", "P", "P", "In", "In", "In", "In", "In", "P", "P", "P", "P", "P", "In", "In", "In", "In", "In", "P", "P", "P", "P", "P", "In", "In", "In", "In", "In", "P", "P", "P", "P", "P", "In", "In", "In", "In", "In", "P", "P", "P", "P", "P", "In", "In", "In", "In", "In", "P", "P", "P", "P", "P", "In", "In", "In", "In", "In", "P", "Pt", "Pt", "Pt", "Pt", "Pt", "Pt", "Pt", "V", "Pt", "Pt", "P", "P", "P", "P", "V", "V", "V", "V", "V", "V", "V", "V", "V", "V", "V", "V", "Pt", "Pt", "Pt", "Pt", "Pt", "Pt", "Pt", "Pt", "Pt", "Pt", "Pt", "Pt", "Pt", "V", "V", "V", "V", "V", "V", "V", "V", "V", "V", "V", "V", "V", "Pt", "Pt", "Pt", "Pt", "Pt", "Pt", "Pt", "Pt", "Pt", "Pt", "Pt", "Pt", "Pt"], "cartesian_positions_angstrom": [[-0.146, 1.892, -14.753], [-1.416, 4.12, -14.703], [-0.466, 7.624, -14.653], [-2.692, 6.349, -14.667], [-3.639, 2.811, -14.644], [-7.19, 3.803, -14.632], [-3.902, 8.625, -14.635], [-4.931, 5.146, -14.629], [-6.195, 7.367, -14.607], [3.028, 6.744, -14.563], [-1.735, 9.904, -14.572], [1.792, 8.9, -14.571], [0.9, 5.354, -14.527], [-3.165, 4.605, -12.881], [-2.18, 8.096, -12.864], [-5.476, 9.038, -12.86], [3.692, 8.551, -12.824], [0.199, 3.583, -12.801], [-1.853, 2.353, -12.738], [-5.323, 3.419, -12.711], [-6.851, 5.695, -12.695], [-0.971, 5.819, -12.633], [1.012, 7.179, -12.658], [-0.05, 9.306, -12.522], [-4.338, 6.879, -12.526], [-3.646, 10.527, -12.488], [2.625, 6.309, -10.507], [-1.963, 10.432, -10.352], [-2.504, 6.285, -10.342], [-5.865, 6.264, -10.282], [-2.662, 1.963, -10.27], [2.106, 4.244, -8.949], [-2.205, 4.135, -8.907], [2.123, 8.276, -8.866], [-2.093, 8.342, -8.837], [-6.188, 4.182, -8.807], [0.013, 8.257, -7.385], [-4.162, 4.162, -7.278], [-4.204, 8.397, -7.378], [0.031, 0.048, -7.386], [-0.027, 4.178, -7.504], [-4.168, 2.019, -5.899], [-4.175, 6.299, -5.89], [-4.173, 10.478, -5.901], [0.002, 2.135, -5.929], [-0.006, 6.195, -5.91], [2.087, 6.262, -4.428], [-2.087, 2.087, -4.428], [-2.087, 6.262, -4.428], [-2.087, 10.436, -4.428], [-6.262, 6.262, -4.428], [2.087, 8.349, -2.952], [-2.087, 4.174, -2.952], [-2.087, 8.349, -2.952], [-6.262, 4.174, -2.952], [2.087, 4.174, -2.952], [-4.174, 8.349, -1.476], [0.0, 0.0, -1.476], [0.0, 4.174, -1.476], [0.0, 8.349, -1.476], [-4.174, 4.174, -1.476], [-4.174, 10.436, 0.0], [0.0, 2.087, 0.0], [0.0, 6.262, 0.0], [-4.174, 2.087, 0.0], [-4.174, 6.262, 0.0], [-2.087, 6.262, 1.476], [-2.087, 10.436, 1.476], [-6.262, 6.262, 1.476], [2.087, 6.262, 1.476], [-2.087, 2.087, 1.476], [-2.087, 8.349, 2.952], [-6.262, 4.174, 2.952], [2.087, 4.174, 2.952], [2.087, 8.349, 2.952], [-2.087, 4.174, 2.952], [0.0, 4.174, 4.428], [0.0, 8.349, 4.428], [-4.174, 4.174, 4.428], [-4.174, 8.349, 4.428], [0.0, 0.0, 4.428], [0.038, 6.26, 5.923], [-4.239, 2.081, 5.92], [-4.129, 6.264, 5.878], [-4.186, 10.438, 5.915], [-0.008, 2.086, 5.899], [-6.224, 6.272, 7.318], [2.113, 6.279, 7.435], [-2.127, 2.101, 7.338], [-2.058, 6.246, 7.378], [-2.149, 10.444, 7.455], [-6.233, 4.236, 8.851], [-6.228, 8.322, 8.872], [-2.217, 8.291, 8.899], [-2.1, 4.158, 8.858], [2.069, 8.41, 8.891], [0.03, 3.82, 10.275], [-0.1, 8.392, 10.292], [-0.0, 0.548, 10.342], [-4.274, 7.758, 10.497], [-4.18, 4.192, 10.458], [-3.138, 10.714, 11.464], [-0.273, 2.371, 12.468], [-4.155, 5.833, 12.544], [-6.092, 7.902, 12.796], [-6.774, 4.387, 12.768], [0.088, 8.019, 12.849], [-1.277, 10.398, 12.905], [3.338, 7.233, 12.904], [-0.868, 4.993, 12.939], [-3.08, 3.311, 12.962], [-3.59, 8.93, 12.958], [2.091, 9.413, 13.174], [-2.174, 6.951, 13.214], [1.298, 5.88, 13.214], [-6.295, 6.076, 14.336], [-5.007, 4.025, 14.75], [-3.092, 10.92, 14.811], [0.728, 3.915, 14.908], [-0.081, 0.782, 14.857], [-2.756, 5.153, 14.913], [-1.782, 8.627, 14.913], [0.437, 9.896, 14.93], [-1.47, 2.86, 14.958], [-5.356, 9.591, 14.928], [-0.47, 6.346, 14.954], [-4.251, 7.217, 14.938], [1.748, 7.703, 15.0], [-6.772, 4.322, 16.885], [0.283, 2.38, 17.031], [-1.956, 1.1, 16.927], [-3.263, 3.35, 16.87], [-4.531, 5.587, 16.985], [-5.822, 7.832, 16.966], [1.255, 5.906, 16.937], [-1.0, 4.624, 16.917], [-2.291, 6.882, 16.922], [-3.577, 9.123, 16.839], [3.514, 7.208, 16.871], [-0.04, 8.166, 16.938], [-1.33, 10.424, 16.826], [-6.296, 6.07, 18.942], [0.757, 4.167, 18.954], [-1.498, 2.862, 18.918], [-2.785, 5.094, 18.911], [-4.054, 7.371, 18.916], [-5.324, 9.607, 18.897], [1.734, 7.671, 18.909], [-0.529, 6.396, 18.918], [-1.812, 8.663, 18.889], [-3.077, 10.895, 18.877], [-0.206, 0.593, 18.93], [0.443, 9.933, 18.898], [-5.016, 3.798, 18.914], [-6.775, 4.306, 20.894], [0.279, 2.381, 20.948], [-1.965, 1.104, 20.934], [-3.255, 3.338, 20.931], [-4.532, 5.59, 20.952], [-5.821, 7.837, 20.961], [1.257, 5.918, 20.924], [-1.007, 4.625, 20.92], [-2.294, 6.874, 20.886], [-3.575, 9.127, 20.888], [3.496, 7.206, 20.913], [-0.034, 8.166, 20.899], [-1.319, 10.404, 20.912]]}, "structure_relaxed_in_r2scan": {"lattice_angstrom": [[4.174, 8.349, 0.0], [-8.349, 4.174, 0.0], [-0.388, 4.535, 37.504]], "species": ["V", "V", "V", "V", "V", "V", "V", "V", "V", "V", "V", "V", "V", "P", "P", "P", "P", "P", "Pt", "Pt", "Pt", "Pt", "P", "Pt", "Pt", "Pt", "In", "In", "In", "In", "In", "P", "P", "P", "P", "P", "In", "In", "In", "In", "In", "P", "P", "P", "P", "P", "In", "In", "In", "In", "In", "P", "P", "P", "P", "P", "In", "In", "In", "In", "In", "P", "P", "P", "P", "P", "In", "In", "In", "In", "In", "P", "P", "P", "P", "P", "In", "In", "In", "In", "In", "P", "P", "P", "P", "P", "In", "In", "In", "In", "In", "P", "P", "P", "P", "P", "In", "In", "In", "In", "In", "P", "Pt", "Pt", "Pt", "Pt", "Pt", "Pt", "Pt", "V", "Pt", "Pt", "P", "P", "P", "P", "V", "V", "V", "V", "V", "V", "V", "V", "V", "V", "V", "V", "Pt", "Pt", "Pt", "Pt", "Pt", "Pt", "Pt", "Pt", "Pt", "Pt", "Pt", "Pt", "Pt", "V", "V", "V", "V", "V", "V", "V", "V", "V", "V", "V", "V", "V", "Pt", "Pt", "Pt", "Pt", "Pt", "Pt", "Pt", "Pt", "Pt", "Pt", "Pt", "Pt", "Pt"], "cartesian_positions_angstrom": [[-0.126, 1.892, -14.742], [-1.419, 4.088, -14.721], [-0.446, 7.604, -14.645], [-2.7, 6.321, -14.678], [-3.674, 2.82, -14.673], [-7.171, 3.783, -14.638], [-3.917, 8.6, -14.609], [-4.953, 5.101, -14.619], [-6.188, 7.333, -14.618], [3.014, 6.735, -14.572], [-1.755, 9.892, -14.55], [1.778, 8.879, -14.582], [0.908, 5.353, -14.525], [-3.157, 4.559, -12.911], [-2.167, 7.997, -12.864], [-5.484, 9.01, -12.857], [3.661, 8.594, -12.898], [0.195, 3.572, -12.862], [-1.883, 2.344, -12.759], [-5.355, 3.374, -12.7], [-6.809, 5.678, -12.696], [-0.972, 5.788, -12.66], [1.06, 7.142, -12.69], [-0.032, 9.31, -12.563], [-4.337, 6.849, -12.519], [-3.677, 10.578, -12.506], [2.656, 6.337, -10.496], [-2.035, 10.45, -10.344], [-2.444, 6.29, -10.337], [-5.798, 6.288, -10.245], [-2.699, 1.965, -10.253], [2.101, 4.275, -8.96], [-2.201, 4.138, -8.907], [2.122, 8.289, -8.861], [-2.085, 8.36, -8.844], [-6.206, 4.198, -8.803], [0.01, 8.267, -7.382], [-4.169, 4.17, -7.281], [-4.203, 8.402, -7.388], [0.027, 0.066, -7.371], [-0.02, 4.186, -7.502], [-4.168, 2.03, -5.898], [-4.177, 6.306, -5.893], [-4.173, 10.48, -5.903], [0.001, 2.15, -5.921], [-0.007, 6.206, -5.909], [2.087, 6.262, -4.428], [-2.087, 2.087, -4.428], [-2.087, 6.262, -4.428], [-2.087, 10.436, -4.428], [-6.262, 6.262, -4.428], [2.087, 8.349, -2.952], [-2.087, 4.174, -2.952], [-2.087, 8.349, -2.952], [-6.262, 4.174, -2.952], [2.087, 4.174, -2.952], [-4.174, 8.349, -1.476], [0.0, 0.0, -1.476], [0.0, 4.174, -1.476], [0.0, 8.349, -1.476], [-4.174, 4.174, -1.476], [-4.174, 10.436, 0.0], [0.0, 2.087, 0.0], [0.0, 6.262, 0.0], [-4.174, 2.087, 0.0], [-4.174, 6.262, 0.0], [-2.087, 6.262, 1.476], [-2.087, 10.436, 1.476], [-6.262, 6.262, 1.476], [2.087, 6.262, 1.476], [-2.087, 2.087, 1.476], [-2.087, 8.349, 2.952], [-6.262, 4.174, 2.952], [2.087, 4.174, 2.952], [2.087, 8.349, 2.952], [-2.087, 4.174, 2.952], [0.0, 4.174, 4.428], [0.0, 8.349, 4.428], [-4.174, 4.174, 4.428], [-4.174, 8.349, 4.428], [0.0, 0.0, 4.428], [0.03, 6.261, 5.92], [-4.241, 2.084, 5.929], [-4.131, 6.263, 5.88], [-4.208, 10.442, 5.914], [-0.011, 2.087, 5.901], [-6.226, 6.265, 7.317], [2.094, 6.296, 7.451], [-2.124, 2.1, 7.359], [-2.053, 6.248, 7.385], [-2.172, 10.434, 7.447], [-6.259, 4.229, 8.857], [-6.223, 8.319, 8.865], [-2.233, 8.291, 8.903], [-2.117, 4.169, 8.882], [2.033, 8.416, 8.932], [0.035, 3.776, 10.251], [-0.148, 8.573, 10.348], [-0.016, 0.548, 10.342], [-4.276, 7.722, 10.488], [-4.21, 4.086, 10.478], [-3.153, 10.703, 11.416], [-0.262, 2.389, 12.49], [-4.144, 5.771, 12.541], [-6.026, 7.873, 12.82], [-6.772, 4.396, 12.782], [0.044, 8.007, 12.907], [-1.251, 10.398, 12.796], [3.382, 7.24, 12.916], [-0.841, 5.0, 12.925], [-3.033, 3.287, 12.96], [-3.548, 8.961, 12.941], [2.121, 9.38, 13.192], [-2.204, 6.936, 13.245], [1.31, 5.892, 13.208], [-6.28, 6.07, 14.375], [-4.971, 3.996, 14.721], [-3.069, 10.914, 14.803], [0.723, 3.905, 14.872], [-0.054, 0.811, 14.856], [-2.742, 5.118, 14.912], [-1.8, 8.658, 14.918], [0.41, 9.936, 14.91], [-1.462, 2.872, 14.956], [-5.329, 9.571, 14.897], [-0.46, 6.293, 14.939], [-4.237, 7.192, 14.928], [1.752, 7.702, 14.991], [-6.765, 4.311, 16.866], [0.285, 2.377, 17.06], [-1.953, 1.096, 16.903], [-3.257, 3.348, 16.856], [-4.519, 5.58, 17.005], [-5.816, 7.833, 16.971], [1.261, 5.902, 16.938], [-0.989, 4.612, 16.926], [-2.276, 6.87, 16.91], [-3.57, 9.113, 16.801], [3.523, 7.202, 16.82], [-0.029, 8.158, 16.895], [-1.319, 10.416, 16.83], [-6.289, 6.064, 18.915], [0.766, 4.159, 18.934], [-1.48, 2.849, 18.897], [-2.782, 5.091, 18.888], [-4.042, 7.373, 18.889], [-5.309, 9.602, 18.861], [1.759, 7.667, 18.875], [-0.52, 6.402, 18.887], [-1.809, 8.671, 18.855], [-3.071, 10.9, 18.846], [-0.193, 0.581, 18.907], [0.448, 9.931, 18.866], [-5.014, 3.794, 18.895], [-6.771, 4.3, 20.866], [0.284, 2.378, 20.948], [-1.956, 1.1, 20.891], [-3.249, 3.334, 20.866], [-4.527, 5.586, 20.929], [-5.817, 7.835, 20.915], [1.265, 5.918, 20.885], [-1.002, 4.623, 20.874], [-2.289, 6.867, 20.864], [-3.566, 9.123, 20.838], [3.5, 7.201, 20.896], [-0.026, 8.163, 20.826], [-1.306, 10.399, 20.896]]}}], "notes_on_the_results": {"notes": ["in cells 1 and 3 the two interfaces together are rich in the semiconductor's anions, as the search could choose among a face's endings and add atoms; a real contact with fewer to draw on could have another barrier", "in 1 of its 3 cells the two crystals have mixed, so the interface isn't abrupt: the barrier there is that of the mixed layer found, and not of the contact's own crystal and face, and the interface energy includes the heat of that reaction, as far as this thin cell and short search let it go", "the search could add or remove atoms at the chemical potentials given, as if from a reservoir, and the interface energy includes what that gained; had the two crystals been their only source, with pure elements left over, the same cells would give 1.24 J/m², or less if those elements reacted in turn"]}, "run_times": ["structure search with the learned potential PET-MAD, 4 runs (127 to 167 atoms): 708 to 1,043 s each on 16 vCPUs (AMD EPYC).", "r²SCAN relaxation in our DFT code, 3 runs (127 to 167 atoms): 207 to 964 s each on 16 vCPUs (AMD EPYC, Intel Xeon).", "r²SCAN single point in our DFT code (133 atoms): 869 s on 16 vCPUs (AMD EPYC).", "r²SCAN single point in our DFT code (127 atoms): 158 s on 16 vCPUs (AMD EPYC).", "r²SCAN single point in our DFT code (167 atoms): 246 s on 60 vCPUs (AMD EPYC)."]}